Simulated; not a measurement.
{"formula": "V3Se4", "space_group": "C2/m", "property": "vacancy", "of": {"defect": "V vacancy", "site": ["V", "2a", 0, 0, 0], "charge": 0}, "method": {"name": "r²SCAN supercell, relaxed in a fixed cell", "program": "dft", "known_error": "In 25 pure metals the vacancy's energy was 0.3 eV from the measured one on average and up to 1.1 eV off; no alloy or metallic compound was checked, and of magnetic compounds only two oxides, whose O vacancies were 0.3 and 0.9 eV too high."}, "notes": ["It is in an antiferromagnetic supercell of 56 atoms that repeats every 9.7 Å.", "In the compound the chemical potential of V is at most its element's, and wherever it is lower, the vacancy costs less by as much.", "An element's sites are numbered in the order in which the structure lists them.", "The remaining notes are on the crystal's structure and ground state.", "r²SCAN can give a metal moments that are too large, or that the real one lacks, and can choose the wrong order.", "r²SCAN's large moments on V made several metals' volumes over 5% too large in our tests."], "caution": "The crystal's structure or ground state is in some doubt; see the notes after the results.", "structure": {"cell": {"a": 13.303, "b": 3.601, "c": 6.352, "beta": 116.88}, "sites": [["V", "2a", 0, 0, 0], ["V", "4i", 0.2571, 0, 0.2914], ["Se", "4i", 0.1146, 0, 0.4479], ["Se", "4i", 0.3647, 0, 0.0257]], "relaxed_in": "r²SCAN", "starting_structure": "a measured one from the Crystallography Open Database"}, "values": {"formation_energy_with_its_atom_put_in_its_element_eV": 2.3, "the_same_with_no_atom_moved_eV": 2.51, "element_as": "bcc V (space group Im-3m)", "change_of_net_moment_muB": 2.8}, "ground_state": {"method": "r²SCAN", "program": "dft", "energy_above_hull_meV_per_atom": 0, "magnetic_order": "antiferromagnetic"}, "notes_on_the_results": {"notes": ["Of the sites that DFT relaxed, the cheapest is V1.", "Relaxing moves the nearest atoms: 6 Se by 0.01 Å outwards on average.", "A learned potential (PET-OMat) gave DFT its first guesses, and found no other low minimum by pushing the atoms around this vacancy. Also relaxed: V2, 0.59 eV higher (its largest move is Se's 0.10 Å).", "The remaining notes are on the crystal's structure and ground state.", "Its volume ends 6% larger than in the measured structure from which it began, which is beyond the usual error.", "In its magnetic order, a distortion strains the crystal by up to 1.1% and shifts atoms by up to 0.04 Å, which is averaged out in the structure that is given.", "The ground state's bands, in r²SCAN, touch or overlap only slightly, and that functional can close a real gap."]}, "run_times": {"this_property": ["The learned potential PET-OMat, relaxations of a supercell with a vacancy (55 atoms, 2 defect positions): 52 s on 16 vCPUs (Intel Xeon).", "r²SCAN relaxation in a fixed cell, 3 runs (18 k-points, spin-polarised): from 96 s (56 atoms, 4 steps) to 2.8 min (55 atoms, 5 steps) on 16 vCPUs (AMD EPYC), summing to 6.2 min.", "r²SCAN single point, 5 runs (spin-polarised): from 27 s (14 atoms, 72 k-points) to 5.3 min (55 atoms, 150 k-points) on 16 vCPUs (AMD EPYC), summing to 9.2 min.", "Together these used 4.3 vCPU-hours.", "Its runs, timed or not, include those on the perfect crystal, but not any shared ones behind its element's energy."]}}